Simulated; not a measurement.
{"formula": "Sr4RhAu", "space_group": "P4/mmm", "property": "Bader charges", "method": {"name": "r²SCAN, with Bader's analysis of the density", "program": "our DFT code", "known_error": "In our tests on over 100 crystals, our DFT code's and VASP's mean charges of an element differed by 0.01 e in the median, and by about 0.3 e at most, in perchlorates, where our DFT code's match a calculation with all the electrons."}, "notes": ["A Bader charge is not an oxidation state: in a salt it's usually smaller, and in an alloy it also counts how the atoms share the space.", "Our own script averages the atoms' charges, and gives any maximum of the density on a bond between two like atoms of a non-metal or metalloid to those atoms.", "Electrons between the atoms, as in an electride, count as an atom's unless the density has a maximum there.", "The values leave out spin–orbit coupling."], "values": {"mean_charges_e": {"Sr": 1.17, "Rh": -2.54, "Au": -2.13}, "mean_basin_volumes_Å3": {"Sr": 24.6, "Rh": 52.8, "Au": 54.5}}, "structure": {"cell": {"a": 5.247, "c": 7.48}, "sites": [["Sr", "4i", 0, 0.5, 0.2379], ["Rh", "1a", 0, 0, 0], ["Au", "1d", 0.5, 0.5, 0.5]], "relaxed_in": "r²SCAN", "starting_structure": "a calculated one from the Alexandria database"}, "ground_state": {"method": "r²SCAN", "program": "our DFT code", "energy_above_hull_meV_per_atom": 28, "magnetic_order": "none"}, "run_times": {"this_property": ["Our DFT code, r²SCAN single point with Bader charges (6 atoms, 490 k-points): 15 s on 4 vCPUs (AMD EPYC)."]}}